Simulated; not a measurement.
{"formula": "ScZrAs", "space_group": "P4/nmm", "property": "orbital make-up of the electronic states", "method": {"name": "r²SCAN, with Löwdin's projections of the states", "program": "our DFT code", "known_error": "In our tests on 61 crystals, our DFT code and VASP agreed within 0.05 eV on a centre and 1 point on a share nine times in ten, but another choice of orbitals often changes a share by 10 to 60% of itself, and typically moves a centre by 0.1 eV, or by 0.3 for an early metal's d and 0.7 for a metal's p."}, "notes": ["Our DFT code projects the states on free atoms' orbitals, made orthogonal by Löwdin's method, and our own script averages over energy, so counts and shares are approximate.", "A shell's centre is the mean energy of the middle 80% of its filled states, over all its element's atoms, and its marks are the means around their 10% and 90% points. Its count includes its share of the bonds, so a formally empty shell has one too.", "Energies are from the Fermi level, and states are counted down to −17 eV. A shell may have gaps between its marks, so its centre is a mean and needn't be a level. Weight in a distant band can pull a mark far out, and the centre too.", "Densities of states are of both spins, and are converged to about 5%, except beside narrow peaks and in dips. Those at the Fermi level are averaged over about 0.1 eV, so beside a steep edge they take in its tail.", "The rest of the states lies in shells that aren't named, such as most elements' outer s, or in no orbital, as between the atoms. Most metals' empty p shells aren't projected on, so their neighbours' counts and shares take in part of that weight.", "The d shell of Sc is wide enough to take in part of the neighbours' states, so its weight in the filled states and at the Fermi level can be too high."], "values": {"filled_shells": {"Sc 3d": {"electrons_per_atom": 1.9, "centre_eV": -1.83, "lower_mark_eV": -5.9, "upper_mark_eV": -0.1}, "Zr 4d": {"electrons_per_atom": 3.3, "centre_eV": -1.9, "lower_mark_eV": -5.2, "upper_mark_eV": -0.4}, "As 4s": {"electrons_per_atom": 1.5, "centre_eV": -11.69, "lower_mark_eV": -12.1, "upper_mark_eV": -10.7}, "As 4p": {"electrons_per_atom": 4.0, "centre_eV": -3.8, "lower_mark_eV": -5.1, "upper_mark_eV": -2.3}}, "states_at_the_fermi_level_per_eV_per_atom": 0.87, "mean_states_per_eV_per_atom_in_ranges_from_the_fermi_level": {"−1.5 to 0 eV": 0.76, "−0.3 to 0 eV": 0.86, "0 to 0.3 eV": 0.75, "0 to 1.5 eV": 0.71}, "shares_at_the_fermi_level_percent": {"Sc 3d": 54, "Zr 4d": 36, "As 4p": 2, "the rest": 8}, "states_at_the_fermi_level_per_eV_per_atom_of_its_element": {"Sc 3d": 1.41, "Zr 4d": 0.95, "As 4s": 0.005, "As 4p": 0.044}}, "structure": {"origin_choice": 2, "cell": {"a": 4.009, "c": 7.548}, "sites": [["Sc", "2c", 0.25, 0.25, 0.3574], ["Zr", "2a", 0.75, 0.25, 0], ["As", "2c", 0.25, 0.25, 0.7235]], "relaxed_in": "r²SCAN", "starting_structure": "a calculated one from the Alexandria database"}, "ground_state": {"method": "r²SCAN", "program": "our DFT code", "energy_above_hull_meV_per_atom": 63, "magnetic_order": "none"}, "notes_on_the_results": {"notes": ["Within 1.5 eV of the Fermi level the density of states, per eV and atom and averaged over about 0.1 eV, is highest (1.74) at −1.30 eV. It stays above half of that from −1.43 to −1.12 eV. Within 1.5 eV of the Fermi level it is lowest (0.29) at −0.95 eV."]}, "run_times": {"this_property": ["Our DFT code, r²SCAN single point with density of states (6 atoms, 405 k-points, 2,304-point k-mesh for the density of states): 24 s on 4 vCPUs (AMD EPYC)."]}}